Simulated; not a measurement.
{"formula": "PdAu2", "space_group": "C2/m", "property": "band gap", "method": {"name": "HSE06, without phonons or spin–orbit coupling", "program": "dft", "known_error": "In our tests HSE06 closed several narrow gaps, of up to 0.3 eV, and an optical one of 0.75 eV. A zero can also be false where the real crystal has a lower symmetry."}, "structure": {"cell": {"a": 8.844, "b": 4.116, "c": 5.689, "beta": 105.87}, "sites": [["Pd", "4i", 0.3329, 0, 0.1674], ["Au", "2a", 0, 0, 0], ["Au", "2c", 0, 0, 0.5], ["Au", "4i", 0.3332, 0, 0.6717]], "relaxed_in": "r²SCAN", "starting_structure": "a calculated one from the Alexandria database"}, "values": {"band_gap_eV": 0.0, "band_gap_with_spin_orbit_eV": null}, "ground_state": {"method": "r²SCAN", "program": "dft", "energy_above_hull_meV_per_atom": 5, "band_gap_eV": 0.0, "band_gap_with_spin_orbit_eV": 0.0, "magnetic_order": "none"}, "notes_on_the_results": {"notes": ["HSE06 with spin–orbit coupling wasn't run, since so plain a metal would have no gap with it either."]}, "run_times": {"this_property": ["HSE06 single point with band energies (6 atoms, 162 k-points, bands at 12 k-points): 2.0 min on 16 vCPUs (AMD EPYC)."]}}